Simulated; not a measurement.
{"formula": "Sr2CaO3", "space_group": "Fddd", "property": "phonon spectrum", "method": {"name": "harmonic phonons by finite displacements in r²SCAN", "program": "The DFT code for the forces and phonopy 4.13 for the interpolation, with our own scripts for the force constants and sums", "known_error": "In our tests of r²SCAN on insulators without moments, the highest optical frequency at Γ, without any longitudinal shift, was typically 1.3% from the measured one (91 crystals) and the entropy at 298 K 1.2% (62), with nine in ten within about 6 and 4%, but one soft polar mode was 30% too low."}, "notes": ["The force constants are from frozen waves at 5 distinct wavevectors, on a superlattice that is at least 12 Å across.", "The LO–TO splitting is from Born charges and ε∞ found by perturbation theory with r²SCAN.", "The optical frequencies at Γ are without the shift of the longitudinal modes.", "The sums over the modes are given whether or not the crystal survives to each temperature, and leave out anharmonicity and thermal expansion.", "An instability between the calculated wavevectors could be missed, as could a weak one to a uniform strain.", "The Debye temperature is that of a Debye spectrum with the same mean frequency, and can lie far from the usual one, which rests on the sound waves.", "The dispersion's lines are in the reciprocal axes of the conventional cell, and run from Γ up to the wave that doubles the primitive cell. A point with * is interpolated, which is least sure for the lowest branches, and can make a real mode imaginary. At ζ = 0 the longitudinal modes have their shift for that direction.", "Wavevectors q are in the reciprocal axes of the conventional cell. After ≡ comes the shortest equivalent one.", "The remaining notes are on the crystal's structure and ground state.", "The gap in r²SCAN is typically 20 to 30% too narrow, by our tests."], "values": {"has_imaginary_modes": false, "highest_frequency_cm-1": 507, "optical_frequencies_at_gamma_cm-1": [94, 97, 102, 107, 120, 123, 124, 126, 128, 132, 132, 142, 142, 151, 154, 154, 159, 163, 180, 187, 188, 191, 195, 199, 205, 211, 213, 216, 217, 218, 224, 229, 231, 234, 247, 248, 249, 252, 255, 259, 261, 264, 269, 273, 279, 284, 286, 286, 289, 300, 303, 313, 314, 323, 325, 327, 330, 336, 345, 346, 356, 373, 381, 418, 424, 438, 443, 458, 486], "highest_longitudinal_frequency_at_gamma_cm-1": 507, "frequencies_at_zone_boundary_cm-1": {"q = (0, 0, 1)": [56, 56, 57, 57, 94, 94, 117, 117, 119, 119, 121, 121, 133, 133, 143, 143, 149, 149, 156, 156, 177, 177, 181, 181, 193, 193, 203, 203, 219, 219, 222, 222, 225, 225, 230, 230, 238, 238, 247, 247, 262, 262, 267, 267, 275, 275, 281, 281, 289, 289, 299, 299, 300, 300, 316, 316, 323, 323, 332, 332, 347, 347, 374, 374, 381, 381, 430, 430, 448, 448, 500, 500], "q = (1/2, 1/2, 1/2)": [88, 92, 96, 101, 107, 111, 115, 118, 119, 128, 129, 132, 133, 138, 140, 143, 151, 155, 159, 166, 173, 178, 178, 180, 192, 194, 201, 209, 212, 213, 224, 224, 226, 235, 238, 240, 241, 244, 244, 248, 250, 251, 252, 254, 260, 266, 267, 270, 274, 283, 286, 286, 291, 303, 308, 316, 317, 324, 328, 332, 373, 381, 386, 387, 395, 397, 407, 424, 449, 450, 471, 489], "q = (0, 1, 0)": [97, 97, 98, 98, 114, 114, 114, 114, 118, 118, 120, 120, 128, 128, 134, 134, 151, 151, 151, 151, 155, 155, 171, 171, 191, 191, 202, 202, 224, 224, 226, 226, 235, 235, 240, 240, 243, 243, 244, 244, 248, 248, 252, 252, 257, 257, 261, 261, 265, 265, 279, 279, 296, 296, 305, 305, 308, 308, 322, 322, 352, 352, 399, 399, 418, 418, 435, 435, 445, 445, 470, 470], "q = (1, 0, 0) ≡ (0, 1, 1)": [100, 100, 106, 106, 113, 113, 114, 114, 117, 117, 118, 118, 126, 126, 134, 134, 150, 150, 151, 151, 159, 159, 171, 171, 194, 194, 206, 206, 215, 215, 225, 225, 228, 228, 238, 238, 244, 244, 247, 247, 250, 250, 252, 252, 260, 260, 267, 267, 270, 270, 280, 280, 295, 295, 305, 305, 314, 314, 319, 319, 361, 361, 372, 372, 426, 426, 441, 441, 446, 446, 469, 469]}, "dispersion_cm-1": {"(ζ, 0, 0)": {"ζ = 0": [0, 0, 0, 94, 97, 102, 107, 120, 123, 124, 126, 128, 132, 132, 142, 142, 151, 154, 154, 159, 163, 180, 187, 188, 191, 195, 199, 205, 213, 216, 217, 218, 224, 229, 231, 234, 247, 248, 249, 251, 255, 259, 261, 264, 269, 273, 279, 284, 286, 286, 289, 300, 303, 309, 313, 314, 323, 325, 327, 336, 345, 346, 356, 373, 381, 418, 424, 438, 443, 458, 486, 504], "ζ = 1/2*": [78, 81, 106, 108, 108, 108, 117, 117, 118, 119, 126, 130, 132, 138, 140, 144, 148, 149, 158, 166, 177, 177, 181, 187, 188, 193, 200, 203, 209, 211, 227, 229, 230, 232, 235, 240, 242, 244, 245, 247, 249, 257, 258, 259, 266, 268, 268, 270, 278, 280, 281, 287, 291, 298, 301, 316, 319, 322, 331, 337, 349, 354, 355, 403, 409, 430, 430, 432, 435, 456, 457, 491], "ζ = 1": [100, 100, 106, 106, 113, 113, 114, 114, 117, 117, 118, 118, 126, 126, 134, 134, 150, 150, 151, 151, 159, 159, 171, 171, 194, 194, 206, 206, 215, 215, 225, 225, 228, 228, 238, 238, 244, 244, 247, 247, 250, 250, 252, 252, 260, 260, 267, 267, 270, 270, 280, 280, 295, 295, 305, 305, 314, 314, 319, 319, 361, 361, 372, 372, 426, 426, 441, 441, 446, 446, 469, 469]}, "(0, ζ, 0)": {"ζ = 0": [0, 0, 0, 94, 97, 102, 107, 120, 123, 124, 126, 128, 132, 132, 142, 142, 151, 154, 154, 159, 163, 180, 187, 188, 191, 195, 199, 205, 211, 213, 216, 218, 224, 229, 231, 234, 246, 248, 249, 253, 255, 259, 261, 264, 269, 273, 279, 284, 286, 286, 289, 300, 303, 312, 313, 314, 323, 325, 330, 335, 345, 346, 356, 373, 381, 418, 424, 438, 443, 458, 486, 502], "ζ = 1/2*": [57, 58, 99, 99, 102, 104, 105, 118, 121, 123, 126, 126, 133, 140, 140, 142, 143, 144, 154, 154, 157, 165, 174, 182, 183, 198, 204, 215, 216, 218, 224, 226, 233, 237, 240, 241, 241, 245, 247, 248, 250, 254, 255, 259, 260, 264, 266, 271, 275, 275, 281, 288, 304, 308, 313, 313, 319, 320, 326, 331, 340, 347, 384, 397, 398, 407, 421, 426, 433, 459, 484, 489], "ζ = 1": [97, 97, 98, 98, 114, 114, 114, 114, 118, 118, 120, 120, 128, 128, 134, 134, 151, 151, 151, 151, 155, 155, 171, 171, 191, 191, 202, 202, 224, 224, 226, 226, 235, 235, 240, 240, 243, 243, 244, 244, 248, 248, 252, 252, 257, 257, 261, 261, 265, 265, 279, 279, 296, 296, 305, 305, 308, 308, 322, 322, 352, 352, 399, 399, 418, 418, 435, 435, 445, 445, 470, 470]}, "(0, 0, ζ)": {"ζ = 0": [0, 0, 0, 94, 97, 102, 107, 120, 123, 124, 126, 128, 132, 132, 142, 142, 151, 154, 154, 159, 163, 180, 187, 188, 191, 195, 199, 210, 211, 213, 216, 217, 218, 229, 231, 234, 247, 248, 249, 253, 255, 259, 261, 264, 269, 273, 279, 282, 284, 286, 289, 300, 303, 313, 314, 323, 325, 327, 330, 336, 343, 345, 356, 369, 381, 418, 424, 433, 438, 458, 486, 507], "ζ = 1/2*": [28, 30, 49, 78, 82, 108, 119, 119, 121, 124, 126, 128, 129, 131, 140, 143, 145, 151, 153, 161, 171, 176, 181, 187, 191, 199, 202, 204, 214, 216, 219, 220, 221, 228, 228, 234, 244, 244, 246, 251, 261, 262, 263, 265, 273, 276, 279, 282, 283, 283, 288, 301, 306, 306, 310, 323, 324, 331, 331, 339, 342, 354, 354, 358, 393, 404, 416, 442, 443, 451, 492, 505], "ζ = 1": [56, 56, 57, 57, 94, 94, 117, 117, 119, 119, 121, 121, 133, 133, 143, 143, 149, 149, 156, 156, 177, 177, 181, 181, 193, 193, 203, 203, 219, 219, 222, 222, 225, 225, 230, 230, 238, 238, 247, 247, 262, 262, 267, 267, 275, 275, 281, 281, 289, 289, 299, 299, 300, 300, 316, 316, 323, 323, 332, 332, 347, 347, 374, 374, 381, 381, 430, 430, 448, 448, 500, 500]}}, "density_of_states": {"bin_width_cm-1": 40, "percent_of_modes": [0, 2, 10, 16, 10, 13, 19, 10, 6, 5, 5, 4, 1]}, "mean_frequency_cm-1": 243, "mean_frequency_by_element_cm-1": {"Sr": 151, "Ca": 213, "O": 313}, "debye_temperature_of_the_mean_frequency_K": 465, "widest_gap_cm-1": 0, "zero_point_energy_meV_per_atom": 45.1, "vibrational_free_energy_meV_per_atom": {"50 K": 45, "100 K": 43, "200 K": 31, "298 K": 10, "600 K": -97, "1000 K": -296}, "vibrational_entropy_J_per_K_mol_atoms": {"50 K": 1.3, "100 K": 6.2, "200 K": 16.8, "298 K": 25.1, "600 K": 41.4, "1000 K": 53.8}, "isochoric_heat_capacity_J_per_K_mol_atoms": {"50 K": 3.6, "100 K": 11.1, "200 K": 19.2, "298 K": 22.0, "600 K": 24.1, "1000 K": 24.6}, "isochoric_specific_heat_at_298_K_J_per_g_K": 0.501, "mean_on_site_force_constant_N_per_m": {"Sr": 135, "Ca": 119, "O": 99}, "rms_displacement_along_one_axis_at_298_K_Å": {"Sr": 0.074, "Ca": 0.079, "O": 0.085}, "rms_displacement_along_one_axis_at_0_K_Å": {"Sr": 0.038, "Ca": 0.047, "O": 0.061}, "rms_displacement_by_axis_at_298_K_Å": {"Sr": {"a": 0.074, "b": 0.074, "c": 0.074}, "Ca": {"a": 0.078, "b": 0.079, "c": 0.079}, "O": {"a": 0.085, "b": 0.085, "c": 0.085}}}, "structure": {"origin_choice": 2, "cell": {"a": 7.134, "b": 10.085, "c": 21.387}, "sites": [["Sr", "16g", 0.125, 0.125, 0.041], ["Sr", "16g", 0.125, 0.125, 0.3761], ["Ca", "16g", 0.125, 0.125, 0.5419], ["O", "16e", 0.386, 0.125, 0.125], ["O", "32h", 0.1197, 0.3693, 0.7109]], "relaxed_in": "r²SCAN", "starting_structure": "a calculated one from the Alexandria database"}, "ground_state": {"method": "r²SCAN", "program": "dft", "energy_above_hull_meV_per_atom": 26, "magnetic_order": "none"}, "notes_on_the_results": {"notes": ["The zone's boundary is listed only where a wave doubles the cell. The softest mode there has 72% of its kinetic energy on Sr, 15% on O and 13% on Ca, and moves the atoms mostly along b. Sr moves furthest.", "The spectrum has no gap wider than 6 cm⁻¹."]}, "run_times": {"this_property": ["r²SCAN single point (24 atoms, 4×4×4 k-mesh): 23 s on 4 vCPUs (AMD EPYC).", "r²SCAN single point, 89 runs: from 14 s (24 atoms, 4×4×4 k-mesh) to 57 s (48 atoms, 32 k-points) on 16 vCPUs (AMD EPYC), summing to 59 min.", "r²SCAN DFPT permittivity and Born charges with their ground state (24 atoms, 32 k-points, further k-points of its own for the field's response): 22 s on 16 vCPUs (AMD EPYC).", "phonopy, phonon spectrum and thermal properties from given force constants (24 atoms): 16 s on 4 vCPUs (Intel Xeon).", "phonopy, phonon density of states from given force constants (24 atoms): 6 s on 4 vCPUs (Intel Xeon).", "phonopy, phonon dispersion from given force constants (24 atoms): 2 s on 4 vCPUs (Intel Xeon).", "Together these used 16 vCPU-hours."]}}